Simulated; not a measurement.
{"formula": "Sr2Rh2Sn3", "space_group": "C2/m", "property": "electric field gradients and quadrupole couplings", "method": {"name": "r²SCAN", "program": "dft", "known_error": "In our tests on 74 crystals, 83 quadrupole couplings of various elements lay typically 10% from the measured ones, and within 25% four times in five, though small ones can be far off."}, "notes": ["The gradients are for atoms at rest. Vzz is the tensor's principal value of largest size. A coupling is the size of eQVzz/h, for the isotope's tabulated quadrupole moment Q (Stone, IAEA, INDC(NDS)-0833, 2021). A site's number counts its element's sites in the structure's order.", "Spin–orbit coupling is left out, which can move the gradients at and beside Sn. In our tests it moved some heavy elements' by next to nothing, and Bi's in Bi₂Se₃ by over half."], "caution": "Some of these results are doubtful; see the notes after them.", "values": {"sites": {"Sr": {"Vzz_1e21_V_per_m2": -7.86, "asymmetry": 0.36, "Vzz_axis": "towards a neighbouring Rh", "isotope": "87Sr", "quadrupole_coupling_size_MHz": 58.0, "highest_NQR_line_MHz": 9.56}, "Rh": {"Vzz_1e21_V_per_m2": 3.37, "asymmetry": 0.56}, "Sn1": {"Vzz_1e21_V_per_m2": -22.1, "asymmetry": 0.89}, "Sn2": {"Vzz_1e21_V_per_m2": 11.8, "asymmetry": 0.44}}}, "structure": {"cell": {"a": 11.43, "b": 4.342, "c": 7.865, "beta": 118.38}, "sites": [["Sr", "4i", 0.3575, 0, 0.2244], ["Rh", "4i", 0.3751, 0, 0.7884], ["Sn", "2a", 0, 0, 0], ["Sn", "4i", 0.1421, 0, 0.4471]], "relaxed_in": "r²SCAN", "starting_structure": "a calculated one from the Alexandria database"}, "ground_state": {"method": "r²SCAN", "program": "dft", "energy_above_hull_meV_per_atom": 69, "magnetic_order": "none"}, "notes_on_the_results": {"notes": ["At Rh, Sn1 and Sn2, a coarser mesh of k-points may change the gradient by up to a quarter, or by 0.04 × 10²¹ V/m² where it is small.", "Where the asymmetry is near 1, Vzz's sign and axis say little."]}, "run_times": {"this_property": ["r²SCAN single point with electric field gradients, 2 runs (7 atoms): 16 s (1,152 k-points) and 24 s (2,304 k-points) on 16 vCPUs (AMD EPYC)."]}}